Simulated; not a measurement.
{"material": "amorphous SiO₂/largely crystalline HfO₂ with an oxide layer of Cs, at 3.6×10¹⁴ cations/cm²", "family": "thinner and thicker dipole layers between amorphous silica and largely crystalline hafnia", "design": {"dopant": "Cs", "codopant": null, "share": 50, "cations": 4}, "added_cations_1e14_per_cm2": {"Cs": 3.63}, "method": "Learned potentials made this structure. NEP89 quenched the two films, and PET-MAD relaxed them, and then, with every mass set to 25 u, melted the middle of the stack at 5000 K, held it at 3200 K for 4.5 ps, cooled it to 1400 K in 9 ps and then to 100 K, and relaxed it. r²SCAN at 500 eV (PAW, Γ point, dipole correction) then relaxed it for up to 12 steps, towards 0.12 eV/Å. Atoms tagged 0 stayed where the potentials put them, and those tagged 2 moved as one body. The undoped stacks' and crystalline oxides' values were calculated beforehand in the DFT code, with the same PAW files. A threshold shift is the vacuum step of a blank, which is the same stack with a layer of HfO₂, less this stack's. The blank's layer has as many cations as this one. What HSE06 adds to the blank is taken from a blank with eight. No cell was tested for whether bonds still join the silica to the hafnia.", "check_against_measurements": "At this dose the method failed its check. With La, Al and Y, mean shifts from the blank were 0.165 V off, where predicting no shift gives 0.166, though the three came out in the measured order. From the stack with no layer, which wasn't the check's zero, they were 0.05 V off. The measured values were interpolated or scaled from other doses, and the other elements and quantities are unchecked at this one. No measured shift was compared for Cs.", "limits": "There is no silicon channel, gate metal or fixed charge, and the layer was put at the interface by hand. The potentials have no explicit long-range electrostatics. PET-MAD's energies favour large dipoles more than r²SCAN's do, so it probably exaggerates differences between layers. The slab's free faces can set its gap. The melt's height is fixed by an assumed volume for each oxide, which the added thickness mostly repeats.", "note": "This is one small glass. Its step scatters from glass to glass by 0.6 to 1.2 V, depending on the layer, so only the mean of many is a prediction. A state's shares are as the DFT code divides it among the atoms, and another division would give other shares.", "zero_of_the_shifts": "The blank only adds HfO₂ to HfO₂, which should shift nothing, yet its vacuum step lies 0.21 ± 0.05 V from that of the stack with no layer, for an unknown cause. So the zero of these shifts is unsure by about that much, and those from the blank were mostly more negative than the measured ones.", "threshold_shift_of_all_cells_V": {"mean": -1.535, "standard_error": 0.116, "cells": 126, "mean_from_the_stack_with_no_layer": -1.317}, "r2SCAN": {"vacuum_step_hafnia_less_silica_eV": 0.577, "slab_gap_eV": 3.573, "highest_filled_state_shares": {"O": 0.95, "Si": 0.0, "Hf": 0.05, "Cs": 0.0}, "lowest_empty_state_shares": {"O": 0.71, "Si": 0.2, "Hf": 0.03, "Cs": 0.06}, "threshold_shift_V": -1.952, "largest_force_left_eV_per_angstrom": 0.375, "dopants": {"Cs": {"effective_coordination_number": 4.86, "oxygen_bond_angstrom": 3.044, "share_of_its_oxygens_on_Si": 0.37, "share_of_its_oxygens_on_Hf": 0.68}}, "Si_O_Si_bridges": 47, "oxygens_on_one_Si": 2, "O_O_bonds": 0}, "structure_from_the_learned_potentials": {"cell_angstrom": [10.5, 10.5, 28.0], "elements": "O O O O Si O O Si O O O Si O O Si O O Si O O O O O O O O O O Si O Si O Si O O Si O Si O O O O Si O Si O O Si O O Si Si Si O O Si O O O O O Si Si O Si Si O Si Si Si O O O O O O O O O O Hf Hf Hf Hf Hf O Hf O O Hf Hf O O O O O O O O Hf O O O Hf Hf O Hf O O Hf Hf O Hf O O Hf O O O O O O Hf O O Hf Hf Hf O O Hf Hf Hf O Hf O O O O O O O O O O Cs O Cs Cs Cs", "tags": "010000101011000010001100101101100111011101101010101010001111111000110110212121212221211122121222221122121221111222212111122112112111222211111221111111", "positions_angstrom": [[1.927, 1.31, 7.407], [7.875, 8.446, 11.812], [3.949, 4.829, 5.636], [0.362, 1.265, 5.286], [1.901, 1.433, 5.774], [4.692, 8.739, 5.152], [6.411, 6.341, 12.01], [2.369, 4.428, 5.766], [1.029, 1.298, 11.913], [0.579, 6.617, 7.21], [0.869, 6.418, 11.478], [5.41, 5.245, 11.312], [9.398, 4.539, 6.987], [5.057, 4.369, 7.837], [8.849, 8.543, 5.832], [2.846, 0.21, 5.26], [0.931, 9.06, 11.707], [0.757, 1.27, 8.524], [10.086, 7.746, 5.111], [2.122, 8.178, 5.631], [9.325, 0.136, 11.616], [8.9, 5.813, 11.523], [7.41, 8.107, 5.199], [7.438, 3.297, 8.212], [5.558, 2.407, 9.666], [5.612, 6.641, 6.446], [4.903, 7.94, 9.312], [2.384, 7.745, 9.826], [5.364, 5.053, 6.406], [0.182, 3.86, 11.621], [4.104, 2.684, 12.435], [6.166, 9.104, 7.27], [8.04, 3.655, 6.735], [2.686, 3.227, 11.822], [10.466, 5.121, 9.325], [8.785, 8.196, 8.974], [9.86, 1.13, 7.719], [0.392, 10.494, 11.193], [4.411, 1.314, 11.606], [1.079, 2.516, 9.572], [2.357, 2.89, 5.213], [8.212, 9.637, 9.466], [7.721, 6.897, 11.222], [6.804, 4.389, 5.925], [1.284, 2.737, 11.181], [1.598, 4.3, 7.222], [3.998, 8.402, 11.864], [5.981, 8.136, 5.962], [6.77, 0.417, 11.246], [1.528, 5.65, 5.011], [5.471, 1.01, 10.44], [9.491, 1.085, 6.132], [6.071, 3.717, 8.919], [8.904, 10.156, 5.68], [3.611, 9.394, 7.458], [0.962, 7.053, 5.693], [5.111, 3.968, 12.27], [10.218, 7.936, 9.681], [7.764, 7.091, 9.602], [0.715, 0.038, 9.599], [6.351, 4.776, 10.088], [8.005, 9.9, 11.043], [3.868, 7.586, 10.544], [8.875, 8.168, 7.406], [4.966, 9.235, 8.349], [0.256, 5.11, 7.725], [4.063, 5.951, 10.817], [10.323, 5.29, 10.936], [3.306, 9.262, 5.858], [1.019, 7.817, 10.639], [5.044, 0.01, 9.297], [8.444, 2.309, 5.912], [2.437, 6.656, 22.927], [3.669, 5.682, 17.126], [2.433, 1.406, 22.93], [9.453, 7.993, 19.089], [5.934, 9.096, 22.985], [7.752, 3.002, 17.464], [4.182, 1.446, 20.975], [0.526, 0.245, 17.419], [9.435, 5.285, 21.455], [4.185, 2.699, 22.559], [0.686, 7.948, 22.557], [9.352, 4.231, 17.858], [7.684, 7.949, 22.557], [2.45, 0.082, 15.566], [0.741, 6.888, 18.794], [4.336, 0.403, 17.232], [7.684, 1.449, 20.974], [0.685, 2.698, 22.558], [0.61, 1.677, 18.857], [2.435, 9.096, 22.989], [7.768, 0.224, 17.304], [0.686, 4.17, 21.169], [0.681, 1.447, 20.973], [2.435, 3.847, 22.987], [9.433, 6.653, 22.927], [7.682, 6.698, 20.972], [2.414, 5.514, 19.338], [3.472, 1.78, 15.705], [5.933, 6.655, 22.927], [9.435, 3.844, 22.98], [4.295, 8.389, 17.13], [2.437, 0.035, 21.46], [7.824, 1.583, 18.808], [5.934, 1.406, 22.93], [5.934, 5.285, 21.456], [4.198, 2.9, 17.333], [9.431, 5.516, 19.401], [7.616, 6.802, 18.787], [2.336, 4.22, 17.522], [7.684, 9.421, 21.169], [5.935, 0.035, 21.459], [9.435, 9.093, 22.98], [5.935, 3.847, 22.984], [2.353, 9.537, 17.396], [4.182, 6.696, 20.97], [4.3, 2.192, 13.95], [0.642, 8.294, 17.098], [2.351, 2.787, 19.046], [2.281, 3.3, 15.633], [4.184, 4.169, 21.17], [4.184, 7.947, 22.557], [5.907, 5.649, 19.25], [5.937, 0.598, 19.246], [7.685, 2.699, 22.558], [9.408, 9.392, 17.719], [4.04, 1.6, 18.863], [4.185, 9.419, 21.17], [2.442, 8.037, 18.888], [4.16, 6.815, 18.717], [5.956, 9.474, 17.752], [9.436, 0.034, 21.457], [0.688, 9.421, 21.171], [2.435, 5.284, 21.457], [7.684, 4.171, 21.168], [5.887, 8.181, 19.187], [7.593, 8.297, 17.257], [8.101, 5.679, 17.23], [9.434, 2.763, 19.357], [0.412, 2.993, 17.34], [9.435, 1.402, 22.93], [0.684, 6.696, 20.973], [9.391, 0.217, 19.324], [2.494, 0.241, 19.158], [5.292, 9.34, 13.938], [0.648, 5.486, 17.343], [6.01, 4.708, 15.626], [10.247, 1.627, 14.834], [1.739, 6.66, 14.603]]}, "structure_after_r2SCAN": {"cell_angstrom": [10.5, 10.5, 28.0], "elements": "O O O O Si O O Si O O O Si O O Si O O Si O O O O O O O O O O Si O Si O Si O O Si O Si O O O O Si O Si O O Si O O Si Si Si O O Si O O O O O Si Si O Si Si O Si Si Si O O O O O O O O O O Hf Hf Hf Hf Hf O Hf O O Hf Hf O O O O O O O O Hf O O O Hf Hf O Hf O O Hf Hf O Hf O O Hf O O O O O O Hf O O Hf Hf Hf O O Hf Hf Hf O Hf O O O O O O O O O O Cs O Cs Cs Cs", "tags": "010000101011000010001100101101100111011101101010101010001111111000110110212121212221211122121222221122121221111222212111122112112111222211111221111111", "positions_angstrom": [[1.927, 1.31, 7.407], [7.927, 8.494, 11.802], [3.949, 4.829, 5.636], [0.362, 1.265, 5.286], [1.901, 1.433, 5.774], [4.692, 8.739, 5.152], [6.432, 6.368, 11.994], [2.369, 4.428, 5.766], [1.07, 1.407, 11.842], [0.579, 6.617, 7.21], [0.892, 6.492, 11.439], [5.407, 5.293, 11.315], [9.398, 4.539, 6.987], [5.057, 4.369, 7.837], [8.849, 8.543, 5.832], [2.846, 0.21, 5.26], [0.968, 9.131, 11.705], [0.757, 1.27, 8.524], [10.086, 7.746, 5.111], [2.122, 8.178, 5.631], [9.348, 0.198, 11.567], [8.926, 5.884, 11.553], [7.41, 8.107, 5.199], [7.438, 3.297, 8.212], [5.537, 2.377, 9.644], [5.612, 6.641, 6.446], [4.922, 7.9, 9.239], [2.418, 7.828, 9.823], [5.364, 5.053, 6.406], [0.155, 3.918, 11.576], [3.918, 2.854, 12.332], [6.166, 9.104, 7.27], [8.04, 3.655, 6.735], [2.709, 3.35, 11.367], [10.449, 5.188, 9.314], [8.791, 8.231, 8.98], [9.86, 1.13, 7.719], [0.426, 10.57, 11.199], [4.458, 1.429, 11.722], [0.92, 2.581, 9.473], [2.357, 2.89, 5.213], [8.192, 9.667, 9.452], [7.735, 6.952, 11.235], [6.804, 4.389, 5.925], [1.234, 2.824, 11.05], [1.598, 4.3, 7.222], [4.141, 8.563, 11.75], [5.981, 8.136, 5.962], [6.776, 0.458, 11.247], [1.528, 5.65, 5.011], [5.436, 1.016, 10.491], [9.491, 1.085, 6.132], [6.059, 3.699, 8.927], [8.904, 10.156, 5.68], [3.611, 9.394, 7.458], [0.962, 7.053, 5.693], [5.05, 4.037, 12.284], [10.244, 8.022, 9.662], [7.792, 7.109, 9.608], [0.783, 0.064, 9.604], [6.322, 4.762, 10.093], [8.014, 9.947, 11.035], [3.914, 7.65, 10.516], [8.875, 8.168, 7.406], [4.966, 9.235, 8.349], [0.256, 5.11, 7.725], [4.075, 6.032, 10.836], [10.335, 5.369, 10.929], [3.306, 9.262, 5.858], [1.046, 7.893, 10.618], [4.985, -0.019, 9.362], [8.444, 2.309, 5.912], [0.903, 7.656, 22.573], [2.144, 6.649, 16.744], [0.899, 2.407, 22.576], [7.924, 8.98, 18.735], [4.401, 10.096, 22.632], [6.242, 3.981, 17.092], [2.648, 2.446, 20.622], [-0.99, 1.213, 17.061], [7.901, 6.285, 21.102], [2.651, 3.699, 22.206], [-0.848, 8.948, 22.204], [7.854, 5.212, 17.472], [6.15, 8.949, 22.204], [0.998, 1.045, 15.225], [-0.788, 7.854, 18.44], [2.789, 1.337, 16.964], [6.15, 2.449, 20.621], [-0.849, 3.698, 22.205], [-0.911, 2.663, 18.495], [0.902, 10.096, 22.636], [6.224, 1.192, 16.971], [-0.848, 5.17, 20.816], [-0.853, 2.447, 20.62], [0.901, 4.848, 22.634], [7.9, 7.653, 22.574], [6.148, 7.698, 20.619], [0.903, 6.494, 18.962], [2.159, 2.634, 15.382], [4.399, 7.655, 22.574], [7.901, 4.844, 22.627], [2.788, 9.341, 16.821], [0.903, 1.035, 21.107], [6.302, 2.579, 18.45], [4.401, 2.406, 22.576], [4.401, 6.285, 21.103], [2.746, 3.852, 17.023], [7.905, 6.5, 19.026], [6.099, 7.763, 18.428], [0.852, 5.144, 17.131], [6.15, 10.422, 20.816], [4.401, 1.035, 21.106], [7.902, 10.093, 22.627], [4.402, 4.847, 22.631], [0.824, 10.519, 17.09], [2.649, 7.696, 20.617], [3.47, 2.607, 13.847], [-0.887, 9.263, 16.751], [0.828, 3.776, 18.683], [0.988, 4.18, 15.201], [2.651, 5.169, 20.816], [2.65, 8.947, 22.204], [4.379, 6.612, 18.866], [4.416, 1.587, 18.913], [6.151, 3.699, 22.204], [7.879, 10.372, 17.379], [2.509, 2.586, 18.559], [2.651, 10.42, 20.817], [0.906, 9.02, 18.536], [2.628, 7.772, 18.365], [4.427, 10.443, 17.482], [7.902, 1.034, 21.104], [-0.845, 10.421, 20.817], [0.901, 6.284, 21.104], [6.15, 5.171, 20.815], [4.372, 9.15, 18.888], [6.044, 9.265, 16.915], [6.618, 6.668, 16.849], [7.93, 3.762, 18.968], [-1.061, 3.96, 16.926], [7.901, 2.402, 22.577], [-0.85, 7.696, 20.619], [7.868, 1.219, 18.957], [0.943, 1.239, 18.825], [4.405, 9.836, 14.046], [-0.838, 6.448, 16.976], [4.512, 5.626, 15.352], [9.02, 2.593, 14.393], [0.32, 7.626, 14.491]]}, "run_times": ["melt and quench of 2 cells with the learned potential PET-MAD, 64 runs (150 atoms): 2,106 to 4,467 s each on 4 vCPUs (AMD EPYC, Intel Xeon).", "r²SCAN relaxation, 127 runs (150 atoms): 109 to 1,030 s each on 16 vCPUs (AMD EPYC, Intel Xeon).", "HSE06 single point, 4 runs (150 atoms): 405 to 669 s each on 16 vCPUs (AMD EPYC, Intel Xeon)."]}